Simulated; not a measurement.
{"film": "amorphous HfO₂", "gas": "H₂", "method": "Plane-wave PAW DFT in VASP 6.6.1, at Γ, in fixed periodic cells with one neutral molecule or atom of the gas. The learned potential PET-MAD-S 1.6, with D3, proposed the sites and paths, and chose the optimiser's steps. Any structure here was then relaxed on r²SCAN+rVV10's own forces, with a cutoff of 400 eV and VASP's standard PAW datasets for most non-metals. Those settings also gave the vibrations, and leave multiple bonds such as N₂'s about 1% too long. Energies are single points at those structures, with more accurate datasets and a cutoff of 600 eV, in r²SCAN+rVV10, rev-vdW-DF2, PBE0-D3(BJ) and r²SCAN. The last lacks long-range dispersion, and any of them may prefer another site or path than the first's. Spin is assumed to be absent. Energies have no zero-point or thermal term, unless they say so.", "cells": "The film is modelled by 6 periodic cells, with no surface, which were chosen from 12 for a low energy and a wide gap. First the learned potential PET-MAD-S 1.6 quenched them from the melt at a median of about 70 K/ps, with springs to keep hot anions from pairing. r²SCAN, in an earlier build of our DFT code, then aged each by keeping whichever of over 100 local disturbances lowered it, and r²SCAN+rVV10 relaxed it to zero stress. This case tried 5 of them, with their atoms relaxed again in VASP.", "check_against_measurements": "This case has no verdict of its own. r²SCAN+rVV10's medians, with zero-point energy, were compared with measurements by marks that were set beforehand. Plain, melt-quenched amorphous SiO₂ passes, against silica glass. For He, Ne, H₂, O₂, Ar and N₂ the barriers to diffusion are off by 0.11 eV (14%) on average, and the permeabilities, at 200 to 1,000 °C, by a factor of 5. With Kr too, the permeabilities' activation energies are off by 0.16 eV (19%). Ar's barriers are too high, and O₂'s and N₂'s too low. SiO₂ of ordinary density that was built by bond switching is too open: its permeabilities are about 30 times too high, and their activation energies just miss their mark of 25%. A looser set of four barriers to diffusion, whose real films may differ from these cells, is off by 44%, and misses its mark of 35%. He's in amorphous ZrSiO₄ is within 1%, and water's is too low by under 10% in SiO₂ and by about a quarter in porous SiCOH, but H₂'s in hydrogenated carbon is six times too high. Against membranes that probably have pores or defects, with no mark, the activation energies of He and H₂ in SiC:H are six to eight times too high, and in the most methylated SiCOH, He's is about 20% too high and CO₂'s a third of the measured one. So a deposited film may pass a gas far more easily than these cells do.", "known_errors": "These are of the barrier to permeation in r²SCAN+rVV10, with percentages of the values' mean size. A case's cells scatter by 0.42 eV (37%) on average, as a standard deviation, so a median of five is itself rough. In cells of 22 films, nearly all of light elements, eight k-points or single points in a second code (our DFT code) each moved it by under 0.01 eV (under 1%) on average. Relaxing at the final settings moved it by 0.02 eV (1%), mostly through one cell that fell by a fifth. In the learned potential, eight copies of the cell with one molecule lowered it by 0.04 eV (3%) on average, and by up to 0.12 eV, in the 20 that converged. A harder search from another seed gave the same value, to 0.03 eV, in 24 of 28 cells, a lower one in two, a higher one in one, and no path in one. ", "film_alone": {"atoms_in_a_cell": {"Hf": 36, "O": 72}, "density_g_per_cm3": 9.67, "median_gap_at_Γ_eV": {"r²SCAN+rVV10": 4.43, "rev-vdW-DF2": 3.94, "PBE0-D3(BJ)": 6.33, "r²SCAN": 4.45}}, "definitions": "A cell's path is the lowest that was found on which the gas can go on without end, in any one direction, through the periodic film. A window is a narrow place between two voids, and a top is a maximum of the energy along a path. The barrier to permeation is the highest top's energy minus the free gas's, and is negative where the whole path lies below that. The barrier to diffusion is that top's energy minus the cell's lowest site's, for a gas that has come to equilibrium among the sites. The gas has to stay whole, with no new covalent bond, though it may bind to a metal's ion, and H₂O, NH₃, HF and H₂ to any cation. Nothing here includes pinholes, cracks, grain boundaries, pores wider than a cell or transport after a reaction, any of which can carry far more in a real film. The potential searched the windows, dropping any hop in which the gas reacts, and it alone shows that a path joins up. DFT converged those of its tops that could be the highest, and their rivals, and then relaxed to both sides of the highest. A ring is a loop of the film's bonds at that top. The gas is followed in straight lines from the top to the minima on both sides, and may cross the smallest ring well before or after the top, which counts only if that ring is still whole. A larger ring is also named if one was found around the gas at the top. A top's lowest vibration is taken for the one along the path, and is left out. The gas's vibrations are harmonic, with the film held. One whose force constant is negative or under 0.05 eV/Å² is listed as soft, and is raised to that wherever it's used. The film's strain energy is that of its atoms as they stand, with the gas taken away, minus the relaxed film's. Two of the film's atoms count as bonded up to 0.33 Å beyond their covalent radii's sum, but not a metal to a metal, Si or Ge, nor two cations that only share an edge. A bond is listed as broken or made only if their distance also changes by more than 0.5 Å.", "cells_with_a_value": 5, "doubts": ["Some of these results are doubtful; see the notes after them."], "median_barrier_to_permeation_eV": {"r²SCAN+rVV10": 1.94, "rev-vdW-DF2": 2.01, "PBE0-D3(BJ)": 1.82, "r²SCAN": 2.06}, "methods_with_dispersion_agree_on_that": {"on_the_sign": true, "spread_eV": 0.19, "as_a_percent_of_r²SCAN+rVV10's": 10}, "median_barrier_to_diffusion_eV": {"r²SCAN+rVV10": 1.83, "rev-vdW-DF2": 1.78, "PBE0-D3(BJ)": 1.76, "r²SCAN": 1.82}, "r²SCAN+rVV10's_medians_with_the_gas's_zero-point_energy_eV": {"permeation": 2.16, "diffusion": 1.87}, "rough_permeability": {"about": "By transition-state theory at each cell's highest top alone: (kT/h) × (q_top/q_gas) × exp(−E/kT) × L²/(3V) ÷ RT. E is the barrier to permeation with no zero-point energy, L the path's repeat and V the cell's volume. q_top is the partition function of the gas's vibrations there, less the lowest, and q_gas the free ideal gas's in a unit volume, both from the bottoms of their wells. Every method takes r²SCAN+rVV10's vibrations. For a dilute gas, the flux through a film is this times the difference in pressure, divided by the thickness. It leaves out other paths and tops, tunnelling, the film's own motion and any change in the film on heating. It's therefore uncertain by a power of ten at best, and by many where the barrier is high, the film is cold or the cells differ.", "median_log10_of_mol_per_m_s_Pa": {"25 °C": {"r²SCAN+rVV10": -49.3, "rev-vdW-DF2": -50.5, "PBE0-D3(BJ)": -47.3, "r²SCAN": -51.4}, "200 °C": {"r²SCAN+rVV10": -36.2, "rev-vdW-DF2": -37.0, "PBE0-D3(BJ)": -34.9, "r²SCAN": -37.5}, "400 °C": {"r²SCAN+rVV10": -29.6, "rev-vdW-DF2": -30.1, "PBE0-D3(BJ)": -28.7, "r²SCAN": -30.5}}, "r²SCAN+rVV10's_in_each_cell": {"25 °C": [-59.0, -58.8, -42.8, -49.3, -37.4], "200 °C": [-42.3, -42.0, -32.1, -36.2, -28.7], "400 °C": [-33.9, -33.5, -26.7, -29.6, -24.2]}}, "by_cell": {"cell 1": {"search": "The potential tried 74 windows and relaxed 61 hops among 42 sites, in 45,440 force calls. The path repeats after 11.1 Å. DFT was run at 1 of its 4 tops, and at 6 of rival paths.", "highest_top": {"energy_above_the_free_gas_eV": {"r²SCAN+rVV10": 2.51, "rev-vdW-DF2": 2.61, "PBE0-D3(BJ)": 2.35, "r²SCAN": 2.62}, "r²SCAN+rVV10": {"it_is": "a converged saddle", "zero-point_energy_above_the_free_gas's_eV": 0.22, "gas's_wavenumbers_per_cm": [730, 960, 1190, 1370, 3740], "gas's_bonds_Å": [0.773], "nearest_contacts_Å": "H···O 1.48, H···O 1.84, H···Hf 2.02, H···O 2.21, H···O 2.27, H···Hf 2.35", "gas's_Bader_charge": -0.04, "from_its_centre_to_the_untouched_film's_nearest_atom_Å": 1.28, "film's_largest_move_Å": "O 0.74", "film's_strain_energy_eV": 1.16, "film's_bonds_changed": {"broken": {"Hf–O": 1}}, "gas's_atoms_from_its_centre_Å": "H -0.29 -0.26 0.00; H 0.29 0.26 0.00", "film's_atoms_within_4_Å_of_that_centre": "O -1.32 -1.27 -0.34; Hf -0.63 1.21 1.53; O 1.44 1.17 1.12; O -1.58 1.57 -0.34; O 1.24 -0.58 -1.80; Hf 0.48 -2.37 -0.99; Hf 2.60 0.10 -0.36; O 2.06 -1.79 0.28; Hf -2.69 -0.09 -1.14; O -1.65 -0.20 2.41; O -1.42 0.48 -2.62; O -0.50 -3.15 0.82; Hf -0.75 2.45 -2.12; Hf -2.23 -2.13 1.48; O 1.06 3.29 -1.32; O -0.67 -2.34 -2.81; O -1.72 2.89 1.77; O 0.09 2.02 3.25; O 1.42 -2.39 2.74; O -3.76 -0.96 0.66"}}, "barrier_to_diffusion_eV": {"r²SCAN+rVV10": 2.15, "rev-vdW-DF2": 2.17, "PBE0-D3(BJ)": 2.04, "r²SCAN": 2.11}, "the_step_across_that_top_in_r²SCAN+rVV10": {"gas's_move_Å": 4.4, "film's_largest_move_Å": 0.2, "smallest_ring_found_that_the_gas_passes_through": "Hf₄O₄", "top_above_the_minima_on_its_two_sides,_at_the_relaxations'_settings_eV": [2.16, 1.72]}}, "cell 2": {"search": "The potential tried 73 windows and relaxed 99 hops among 55 sites, in 62,252 force calls. The path repeats after 15.0 Å. DFT was run at 1 of its 12 tops, and at 9 of rival paths.", "highest_top": {"energy_above_the_free_gas_eV": {"r²SCAN+rVV10": 2.53, "rev-vdW-DF2": 2.61, "PBE0-D3(BJ)": 2.34, "r²SCAN": 2.64}, "r²SCAN+rVV10": {"it_is": "a converged saddle", "zero-point_energy_above_the_free_gas's_eV": 0.21, "gas's_wavenumbers_per_cm": [450, 900, 1040, 1300, 4100], "gas's_bonds_Å": [0.755], "nearest_contacts_Å": "H···O 1.70, H···O 1.70, H···O 2.02, H···Hf 2.08, H···O 2.25, H···O 2.33", "gas's_Bader_charge": -0.02, "from_its_centre_to_the_untouched_film's_nearest_atom_Å": 1.46, "film's_largest_move_Å": "O 0.66", "film's_strain_energy_eV": 1.28, "film's_bonds_changed": {"broken": {"Hf–O": 1}}, "gas's_atoms_from_its_centre_Å": "H 0.31 0.17 0.12; H -0.31 -0.17 -0.12", "film's_atoms_within_4_Å_of_that_centre": "O -0.96 -0.62 -1.63; O 1.19 1.32 1.03; Hf 0.02 1.31 -1.59; O -1.89 -0.60 1.06; O 0.45 -0.90 2.10; O 2.19 -1.12 -0.33; Hf -0.59 1.01 2.21; Hf 2.41 -0.28 1.55; O -0.18 -3.13 0.05; O -2.10 2.06 1.10; O -2.24 1.80 -1.40; Hf -2.72 -1.53 -0.68; Hf -0.90 -2.45 1.85; O 1.57 1.02 -2.75; Hf 1.70 -3.01 -0.69; O 0.00 3.32 -1.58; Hf -0.65 -1.82 -3.19; O 0.13 2.90 2.48; O 2.32 3.05 -0.36; O -0.82 1.63 -3.45; O 0.89 -2.91 -2.58"}}, "barrier_to_diffusion_eV": {"r²SCAN+rVV10": 1.94, "rev-vdW-DF2": 1.78, "PBE0-D3(BJ)": 1.98, "r²SCAN": 1.94}}, "cell 3": {"search": "The potential tried 72 windows and relaxed 37 hops among 28 sites, in 27,591 force calls. The path repeats after 10.9 Å. DFT was run at 6 of its 9 tops, and at 0 of rival paths.", "highest_top": {"energy_above_the_free_gas_eV": {"r²SCAN+rVV10": 1.57, "rev-vdW-DF2": 1.68, "PBE0-D3(BJ)": 1.44, "r²SCAN": 1.68}, "r²SCAN+rVV10": {"it_is": "a converged saddle", "zero-point_energy_above_the_free_gas's_eV": 0.21, "gas's_wavenumbers_per_cm": [620, 860, 960, 1470, 3840], "gas's_bonds_Å": [0.769], "nearest_contacts_Å": "H···O 1.74, H···O 2.03, H···O 2.08, H···O 2.11, H···Hf 2.12, H···Hf 2.15", "gas's_Bader_charge": -0.04, "from_its_centre_to_the_untouched_film's_nearest_atom_Å": 1.8, "film's_largest_move_Å": "O 0.38", "film's_strain_energy_eV": 0.5, "film's_bonds_changed": "none", "gas's_atoms_from_its_centre_Å": "H 0.21 0.27 -0.18; H -0.21 -0.27 0.18", "film's_atoms_within_4_Å_of_that_centre": "O -0.55 -0.74 1.82; Hf 0.10 1.35 1.64; O -0.76 0.42 -2.04; Hf 0.80 -0.87 -1.91; O 0.45 -2.18 -0.32; O 1.60 1.71 0.13; O -1.90 1.35 1.43; O 1.71 0.01 2.24; Hf 0.35 2.37 -1.54; Hf 1.21 -1.96 1.75; O 1.70 0.91 -2.44; O -0.41 3.20 0.49; Hf -2.53 -0.90 1.92; O -3.21 -0.98 -0.03; O 2.78 -1.11 -1.58; O -1.69 2.83 -1.65; Hf -2.65 1.16 -2.39; O 2.97 -2.40 0.78; Hf -2.54 2.95 0.26; O -3.63 1.41 -0.61"}}, "barrier_to_diffusion_eV": {"r²SCAN+rVV10": 1.62, "rev-vdW-DF2": 1.65, "PBE0-D3(BJ)": 1.52, "r²SCAN": 1.59}, "the_step_across_that_top_in_r²SCAN+rVV10": {"gas's_move_Å": 2.7, "film's_largest_move_Å": 0.5, "smallest_ring_found_that_the_gas_passes_through": "Hf₄O₄", "top_above_the_minima_on_its_two_sides,_at_the_relaxations'_settings_eV": [0.77, 0.14]}}, "cell 4": {"search": "The potential tried 74 windows and relaxed 67 hops among 45 sites, in 44,557 force calls. The path repeats after 11.2 Å. DFT was run at 5 of its 9 tops, and at 1 of rival paths.", "highest_top": {"energy_above_the_free_gas_eV": {"r²SCAN+rVV10": 1.94, "rev-vdW-DF2": 2.01, "PBE0-D3(BJ)": 1.82, "r²SCAN": 2.06}, "r²SCAN+rVV10": {"it_is": "a converged saddle", "zero-point_energy_above_the_free_gas's_eV": 0.22, "gas's_wavenumbers_per_cm": [710, 740, 1110, 1270, 4120], "gas's_bonds_Å": [0.755], "nearest_contacts_Å": "H···O 1.82, H···O 1.82, H···O 1.98, H···Hf 2.11, H···O 2.31, H···Hf 2.34", "gas's_Bader_charge": -0.01, "from_its_centre_to_the_untouched_film's_nearest_atom_Å": 1.61, "film's_largest_move_Å": "O 0.45", "film's_strain_energy_eV": 0.76, "film's_bonds_changed": "none", "gas's_atoms_from_its_centre_Å": "H -0.15 -0.34 0.03; H 0.15 0.34 -0.03", "film's_atoms_within_4_Å_of_that_centre": "O 1.57 0.06 -1.13; O -1.49 -0.92 1.12; Hf 0.03 0.24 2.08; O 0.90 1.81 1.06; Hf -2.36 0.38 -0.26; O -1.23 -0.53 -2.01; O -1.37 1.98 -1.03; O -1.64 1.61 1.45; Hf 0.48 0.09 -2.88; O 1.45 -1.32 2.27; Hf 2.44 1.85 -0.60; O -0.87 -3.16 -0.66; Hf -0.68 3.27 0.45; Hf 2.85 -1.48 -1.30; Hf -2.38 -2.62 0.63; O 1.46 1.97 -2.75; O 1.10 3.50 -0.66; O -3.49 -1.37 -0.62; O 2.25 -3.05 -0.31; O 1.78 -1.65 -2.98; O 1.09 0.93 3.60; O 3.91 0.24 -0.39; O -0.65 -3.45 1.88; O -1.35 0.10 3.76"}}, "barrier_to_diffusion_eV": {"r²SCAN+rVV10": 1.83, "rev-vdW-DF2": 1.81, "PBE0-D3(BJ)": 1.76, "r²SCAN": 1.82}, "the_step_across_that_top_in_r²SCAN+rVV10": {"gas's_move_Å": 2.6, "film's_largest_move_Å": 0.5, "smallest_ring_found_that_the_gas_passes_through": "Hf₄O₄", "top_above_the_minima_on_its_two_sides,_at_the_relaxations'_settings_eV": [1.05, 0.06]}}, "cell 5": {"search": "The potential tried 72 windows and relaxed 34 hops among 44 sites, in 29,829 force calls. The path repeats after 11.1 Å. DFT was run at 3 of its 6 tops, and at 4 of rival paths.", "highest_top": {"energy_above_the_free_gas_eV": {"r²SCAN+rVV10": 1.26, "rev-vdW-DF2": 1.41, "PBE0-D3(BJ)": 1.1, "r²SCAN": 1.37}, "r²SCAN+rVV10": {"it_is": "a converged saddle", "zero-point_energy_above_the_free_gas's_eV": 0.19, "gas's_wavenumbers_per_cm": [530, 630, 1030, 1440, 3900], "gas's_bonds_Å": [0.769], "nearest_contacts_Å": "H···O 1.74, H···O 1.84, H···Hf 2.03, H···O 2.38, H···O 2.39, H···Hf 2.57", "gas's_Bader_charge": -0.01, "from_its_centre_to_the_untouched_film's_nearest_atom_Å": 0.88, "film's_largest_move_Å": "O 1.42", "film's_strain_energy_eV": 0.64, "film's_bonds_changed": {"broken": {"Hf–O": 3}, "made": {"Hf–O": 4}}, "gas's_atoms_from_its_centre_Å": "H -0.15 -0.08 -0.35; H 0.15 0.08 0.35", "film's_atoms_within_4_Å_of_that_centre": "O -1.24 0.81 -1.36; Hf 1.15 -1.68 0.36; O 1.52 0.00 1.57; O -0.37 -1.70 1.84; Hf -1.69 1.88 0.33; O 0.01 2.25 1.35; O 1.71 -1.67 -1.61; O -0.41 -3.04 -0.45; O 1.29 0.84 -2.74; Hf 2.11 1.90 1.52; O -2.96 0.53 1.41; O -0.82 0.34 3.23; O -0.66 -1.55 -2.92; Hf -2.30 -0.45 -2.48; O 2.42 2.42 -0.41; O -0.28 3.29 -0.99; Hf -0.31 2.22 -2.76; Hf -2.22 -1.16 2.57; O 3.18 -1.59 0.50; Hf 1.05 -0.37 3.65; O 1.38 -3.39 1.31; O -2.58 -2.69 1.14; Hf 1.28 -0.94 -3.67"}}, "barrier_to_diffusion_eV": {"r²SCAN+rVV10": 1.06, "rev-vdW-DF2": 1.09, "PBE0-D3(BJ)": 0.97, "r²SCAN": 1.04}, "the_step_across_that_top_in_r²SCAN+rVV10": {"gas's_move_Å": 4.3, "film's_largest_move_Å": 0.2, "smallest_ring_found_that_the_gas_passes_through": "Hf₄O₄", "larger_ring_found_around_the_gas_at_the_top": "Hf₅O₅", "top_above_the_minima_on_its_two_sides,_at_the_relaxations'_settings_eV": [0.55, 0.53]}}}, "notes_on_the_results": {"doubts": ["The gas broke up or bonded to the film in 95 of the learned potential's 1424 relaxations to a site, and in r²SCAN+rVV10's runs at 4 of 49 sites and tops. Those runs are left out. Many starts force it into tight places, so that share isn't a likelihood. Such a reaction could hold it more tightly, or carry it through in another form. A path also has to go round any hop in which it reacts, which can make the barrier far higher.", "In r²SCAN+rVV10 the gas reacts with the film on its way down from cell 2's highest top. That top is still counted, but the gas wouldn't stay whole on that path.", "The search in cell 2 stopped at its limit, so a lower path is more likely to have been missed there."]}, "run_times": ["r²SCAN+rVV10 relaxation and vibrations of the free gas, in VASP (2 atoms): 198 s on 16 vCPUs (AMD EPYC).", "single points in r²SCAN+rVV10, then rev-vdW-DF2, then r²SCAN, then PBE0-D3(BJ), in VASP, 16 runs (2 to 110 atoms): 162 to 6,091 s each on 16 vCPUs (AMD EPYC, Intel Xeon).", "r²SCAN+rVV10 relaxation of the film alone, in VASP, 12 runs (108 atoms): 237 to 1,344 s each on 16 vCPUs (AMD EPYC, Intel Xeon).", "the search for sites and paths with the learned potential PET-MAD-S 1.6, 5 runs (110 atoms): 4,268 to 10,725 s each on 16 vCPUs (AMD EPYC, Intel Xeon).", "r²SCAN+rVV10 relaxation of the gas at a site, in VASP, 13 runs (110 atoms): 243 to 537 s each on 16 vCPUs (AMD EPYC, Intel Xeon).", "r²SCAN+rVV10 search for the saddle at a top, in VASP, 36 runs (110 atoms): 345 to 2,423 s each on 16 vCPUs (AMD EPYC, Intel Xeon).", "r²SCAN+rVV10 relaxations from both sides of the highest top, in VASP, 5 runs (110 atoms): 1,238 to 2,302 s each on 16 vCPUs (AMD EPYC, Intel Xeon).", "single points in r²SCAN+rVV10, in VASP, 10 runs (108 atoms): 397 to 1,012 s each on 16 vCPUs (AMD EPYC, Intel Xeon).", "r²SCAN+rVV10 vibrations of the gas in the held film, in VASP, 10 runs (110 atoms): 715 to 2,086 s each on 16 vCPUs (AMD EPYC, Intel Xeon)."]}